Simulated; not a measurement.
{"formula": "InSbO4", "space_group": "P2_1/c", "property": "point defect", "of": {"defect": "Mg on In's site"}, "method": {"name": "r²SCAN supercell at one k-point, searched from several starting structures in PBEsol, relaxed in VASP, given its energies by single points in our DFT code, corrected for its size, and set against HSE06's band edges", "program": "VASP 6.6.1 for the supercells' structures, with our DFT code for their energies, our DFT code for the band edges and the permittivity, and pydefect 0.10.1 for the correction", "known_error": "Twenty-four acceptors' levels were 0.26 eV from measured ones on average, and mostly too deep, and localised holes were up to 0.8 eV too deep; formation energies were 0.5 eV off for Schottky and Frenkel pairs, nearly all in halides, and a like calculation of neutral oxygen vacancies was 0.8 eV off. All those tests but the oxygen vacancies' had VASP's energies for the supercells, and not our DFT code's. The cells weren't relaxed again in our DFT code, which would usually change the energies only slightly. A capture's relaxation and emission peak are more sensitive to that."}, "notes": ["Charges from +1 to −1 were calculated, in a supercell of 72 atoms whose images lie 9.6 Å apart. There, at one mean-value k-point, away from Γ, VASP relaxed ten defect structures with PBEsol, and then, with r²SCAN, the best at each charge that the defect held. A relaxation stops, often at its first step in the second functional, once it is predicted to gain under 4 meV more in the first or 8 meV in the second, and that gain is counted. One that runs out of steps may have up to 50 meV left. The size correction (after Kumagai and Oba) uses a static permittivity of 9.8 to 13.0 by axis.", "O₂ is taken as no richer than at 1000 K and 1 bar, and all else is at 0 K.", "The remaining notes are on the crystal's structure and ground state.", "The gap of an oxide of Zn, Cd, In or tetravalent Sn in r²SCAN is often half the real one."], "caution": "Some of these results are doubtful; see the notes after them.", "values": {"host_band_gap_eV": 2.74, "stable_charges": [0, -1], "further_charges_may_be_stable": true, "transition_levels": [{"charges": "0/-1", "above_valence_band_eV": 0.97, "below_conduction_band_eV": 1.76, "kind": "hole localised at the defect"}], "formation_energy_with_fermi_level_at_valence_band_top_eV": {"+1": null, "0": 2.01, "-1": 2.98}, "formation_energy_with_fermi_level_in_mid_gap_eV": 1.61, "growth_for_these_energies": {"favours_the_defect": "most", "chemical_potentials_from_elements_at_0_K_eV": {"Mg": -5.06, "In": -2.98}, "in_equilibrium_with": ["O₂ gas at 1000 K and 1 bar", "solid In₂O₃ from the Materials Project", "solid MgSb₂O₆ from the Materials Project"]}, "unpaired_electrons": {"0": 1, "-1": 0}, "capture_of_a_carrier": {"charge_before": 0, "captures": "electron", "zero_phonon_line_eV": 1.76, "relaxation_energy_eV": 1.02, "mean_phonon_energy_meV": 55, "huang_rhys_factor": 18.8, "classical_barrier_to_nonradiative_capture_eV": 0.13, "emission_peak_if_radiative_eV": 0.74, "emission_width_at_300_K_eV": 0.63}}, "structure": {"cell": {"a": 5.754, "b": 4.802, "c": 5.691, "beta": 111.22}, "sites": [["In", "2a", 0, 0, 0], ["Sb", "2d", 0.5, 0, 0.5], ["O", "4e", 0.1712, 0.1714, 0.3686], ["O", "4e", 0.3631, 0.7141, 0.6737]], "relaxed_in": "r²SCAN", "starting_structure": "a calculated one from the Alexandria database"}, "ground_state": {"method": "r²SCAN", "program": "our DFT code", "energy_above_hull_meV_per_atom": 0, "magnetic_order": "none"}, "notes_on_the_results": {"notes": ["Aligned by the mean electrostatic potential, HSE06's valence-band top lies 0.88 eV below r²SCAN's, and its conduction-band bottom 0.23 eV above r²SCAN's, whose gap is 1.62 eV with the supercell's settings. These values leave out spin–orbit coupling, which hardly changes the ground state's gap. Unless it is said below, a deep level stays put while those edges move, so its depth changes by that edge's shift.", "The formation energies and levels are from single points in our DFT code with r²SCAN, at the same k-point, on the structures that VASP relaxed: the perfect cell's and the defect's at charges of +1, 0 and −1, and also as the trapped hole distorts it. The elements' energies are our DFT code's too, as the chemical potentials are. The structures, the spins, the orbitals that decide which states count and the relaxation that follows a capture are VASP's. So are r²SCAN's own gap and band edges above, and the energy by which the perfect crystal traps a carrier, which therefore compares only roughly with the energies here.", "At the level (0/−1) the hole is localised on a single O (one with 1 In, 1 Mg and 1 Sb neighbours). Its energy is taken from the orbital that it empties, in the distorted cell with that orbital filled, since r²SCAN would spread it out, and moves with the valence-band top from r²SCAN to HSE06. It isn't known whether the defect can turn positive, since no starting structure put a second hole into the first one's distortion.", "At a charge of −1, it has 6 O at 2.06 to 2.18 Å, where In had 6 O at 2.13 to 2.21 Å. At a charge of 0 the defect has the localised hole. 80% of its orbital is on one O. The O's bond to Sb, of 1.93 Å, lengthens by 0.12 Å, its bond to Mg, of 2.06 Å, lengthens by 0.11 Å, and its bond to In, of 2.11 Å, lengthens by 0.12 Å.", "At a charge of +1 it or the atoms near it can rearrange, but the best such structure that was found didn't come out stable: it has 6 O at 2.00 to 2.33 Å, where In had 6 O at 2.13 to 2.21 Å, and one O atom has moved 1.0 Å towards the defect's site, and two O have formed a bond of 1.58 Å.", "At a charge of 0 the defect can capture an electron from the conduction-band bottom, which frees 1.76 eV. The atoms then move, by 2.5 amu^½ Å in mass-weighted distance, and give 1.02 eV to phonons, so the emission peaks at 0.74 eV. Of that relaxation, 0.32 eV is the correction for the cell's size, mostly for the ions' polarisation beyond it. The motion and its forces are only those within the cell. By the forces that set off that motion, the phonons' mean energy is 55 meV, and so the Huang–Rhys factor is 19. That makes the band 0.56 eV wide at half its height in the cold, and 0.63 eV at 300 K. The two states' parabolas cross 0.13 eV up, which is the classical barrier to capture without light. Any error in HSE06's gap passes into these energies. Stiff modes rule the phonons' mean energy, so the Huang–Rhys factor is a lower bound. In our tests in GaN, this method's emission peaks were 0.15 to 0.9 eV too low.", "By this method a hole also traps itself in the perfect crystal, by 0.34 eV, so no more than the rest of its depth binds it to the defect.", "Only the nearest neighbours are listed, so longer bonds may be left out. HSE06 often makes so wide a gap too narrow, by a few tenths of an eV or, in the widest, by over 2 eV, so levels may lie further from one edge or both than is given, and one just inside the true gap may be missed. The edges' error also passes into the formation energies of charged states, and of those with a shallow or localised carrier.", "With two or more holes, this defect may have a lower structure than the search found, since two O atoms can then bond, and not every pair was tried. So the values that this is likeliest to change aren't given, and the others are for the structures that were found."]}, "run_times": {"this_property": ["Our DFT code, r²SCAN single point (12 atoms, 64 k-points): 11 s on 4 vCPUs (AMD EPYC).", "Our DFT code, HSE06 single point (12 atoms, 64 k-points): 28 s on 16 vCPUs (AMD EPYC).", "Our DFT code, r²SCAN single point with band energies (12 atoms, 126 k-points, bands at 4 k-points): 13 s on 4 vCPUs (AMD EPYC).", "Our DFT code, r²SCAN DFPT Γ-point phonons, permittivity and Born charges with their ground state (12 atoms, 96 k-points, further k-points of its own for the field's response): 83 s on 16 vCPUs (AMD EPYC).", "pydefect, finite-size charge corrections, 15 runs: 2 to 5 s each on 4 vCPUs, summing to 37 s.", "Our DFT code, r²SCAN single point, 5 runs (72 atoms, 1 k-point): from 31 s (charged cell) to 69 s (spin-polarised) on 4 vCPUs (Intel Xeon), summing to 3.3 min.", "Our DFT code, r²SCAN single point with band energies (12 atoms, 126 k-points, bands at 16 k-points): 18 s on 4 vCPUs (Intel Xeon).", "Its runs, timed or not, include those on the perfect crystal, and any on an element, but not those behind its hull of competing phases."]}}